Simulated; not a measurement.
{"formula": "BaPdAs", "space_group": "P-6m2", "property": "relaxed structure and formation energy", "method": {"name": "r²SCAN+rVV10", "program": "dft", "known_error": "On compounds with a large volume per atom in our tests, it missed measured formation enthalpies by 0.06 eV per atom and volumes by 1.7% on average. Its competing phases and elements may have used any of our builds. Put on one zero, their energies agreed within 0.13 meV per atom in nine of ten, but about one magnetic run in fifty ended in another state."}, "notes": ["A learned potential took the relaxation's first steps, and DFT finished it. No distortion of lower symmetry was looked for, except any that an order of spins or orbitals brings, so the crystal may be unstable against one.", "The hull is built from a list of measured and predicted phases of these elements, in the same method. Most of those were relaxed by a learned potential and then loosely by DFT, which in a few left the potential's cell as it was.", "In our tests the cohesive energies of 22 transition metals missed by 0.4 eV per atom on average, and a compound carries its elements' errors in proportion.", "The states at the Fermi level are averaged over about 0.1 eV.", "The formation energy is relative to bcc Ba, fcc Pd (ferromagnetic in r²SCAN+rVV10, unlike the real metal; the moments lower that metal by about 10 meV per Pd atom) and grey As."], "caution": "Some of these results are doubtful; see the notes after them.", "values": {"formation_energy_eV_per_atom": -1.069, "energy_above_hull_meV_per_atom": 0, "cohesive_energy_eV_per_atom": 4.31, "band_gap_eV": 0.0, "states_at_fermi_level_per_eV_per_atom": 0.49, "unenhanced_sommerfeld_coefficient_mJ_per_K2_per_mol_of_atoms": 1.15, "density_g_per_cm3": 6.84, "volume_Å3_per_atom": 25.78, "magnetic_order": "none", "dimensions_of_bonding": 3, "is_polar": false, "nearest_neighbours_Å": {"Pd–As": 2.51, "Ba–Pd": 3.45}, "neighbours": {"Ba": "6 Pd at 3.45 Å and 6 As at 3.45 Å [BaAs₆ trigonal prism]", "Pd": "3 As at 2.51 Å and 6 Ba at 3.45 Å [PdAs₃ trigonal plane]", "As": "3 Pd at 2.51 Å and 6 Ba at 3.45 Å [AsPd₃Ba₆ tricapped trigonal prism]"}, "lowest_mixture_of_other_formulas": [{"formula": "Ba4Pd5As5", "space_group": "Cmcm", "share_of_atoms": 0.424, "formation_energy_eV_per_atom": -1.003, "structure_is_by_analogy": true}, {"formula": "BaPd3As", "space_group": "I4_1md", "share_of_atoms": 0.303, "formation_energy_eV_per_atom": -0.761, "structure_is_by_analogy": true}, {"formula": "Ba5As4", "space_group": "Cmce", "share_of_atoms": 0.273, "formation_energy_eV_per_atom": -1.375, "structure_is_by_analogy": true}], "energy_above_that_mixture_meV_per_atom": -37}, "structure": {"cell": {"a": 4.339, "c": 4.744}, "sites": [["Ba", "1a", 0, 0, 0], ["Pd", "1d", "1/3", "2/3", 0.5], ["As", "1f", "2/3", "1/3", 0.5]], "relaxed_in": "r²SCAN+rVV10", "before_relaxation": {"source": "a calculated one from the Materials Project", "space_group": "P-6m2", "cell": {"a": 4.369, "c": 4.794}, "sites": [["Ba", "1a", 0, 0, 0], ["Pd", "1d", "1/3", "2/3", 0.5], ["As", "1f", "2/3", "1/3", 0.5]]}}, "notes_on_the_results": {"notes": ["Through its 6 As, Ba shares faces with 2 Ba, edges with 6 Ba and 6 Pd, and corners with 12 Ba (Ba–As–Ba 137°) and 6 Pd. Through its 3 As, Pd shares edges with 6 Ba, and corners with 6 Ba and 6 Pd (Pd–As–Pd 120°).", "Another structure of this formula, one built by analogy with a form of SrPdAs, in space group P6_3/mmc, lies 2 meV per atom below the crystal, which counts as a tie, and has nearly the same volume.", "The relaxed crystal is itself among the listed phases, one from the Materials Project, and the Materials Project or the COD lists a sample in its space group.", "No lower state came from starting with parallel spins."]}, "run_times": {"relaxation_and_ground_state": ["r²SCAN+rVV10 single point, 4 runs (3 atoms): from 8 s (135 k-points, spin-polarised) to 10 s (8×8×8 k-mesh, spin-polarised, light settings) on 4 vCPUs (AMD EPYC), summing to 37 s.", "r²SCAN+rVV10 relaxation (3 atoms, 648 k-points, 4 steps): 16 s on 4 vCPUs (AMD EPYC).", "r²SCAN+rVV10 relaxation (3 atoms, 3,150 k-points, 4 steps): 9 s on 16 vCPUs (AMD EPYC).", "r²SCAN+rVV10 single point with band energies (3 atoms, 9×9×9 k-mesh, bands at 228 k-points): 15 s on 4 vCPUs (AMD EPYC).", "Together these used 6.9 vCPU-minutes."]}}